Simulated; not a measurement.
{"formula": "MnTiVSe2S2", "space_group": "Cm", "property": "band gap and magnetic moments under pressure", "method": {"name": "r²SCAN, from cells of slightly less and more volume with the shape and atoms relaxed, at 0 K", "program": "dft", "known_error": "In our tests of r²SCAN on nine mostly stiff crystals without moments, the gap's dE/d ln V was on average 1.0 eV from the measured one and its dE/dP 7 meV per GPa, though a soft crystal's error per GPa can be many times that, and those tests say nothing of a magnet's slopes."}, "notes": ["The remaining notes are on the crystal's structure and ground state.", "r²SCAN can choose the wrong magnetic order, or give one to a crystal that really has none."], "caution": "Some of these results are doubtful; see the notes after them.", "values": {"gap_slope_with_pressure_meV_per_GPa": -7.8, "gap_slope_with_log_volume_eV": 0.48, "least_direct_gap_slope_with_log_volume_eV": 1.87, "log_moment_slope_with_log_volume": 0.39, "hydrostatic_bulk_modulus_GPa": 62.2}, "structure": {"cell": {"a": 13.544, "b": 3.576, "c": 6.207, "beta": 116.62}, "sites": [["Mn", "2a", 0, 0, 0], ["Ti", "2a", 0.2604, 0, 0.2179], ["V", "2a", 0.748, 0, 0.7925], ["Se", "2a", 0.3682, 0, 0.7051], ["Se", "2a", 0.6399, 0, 0.3158], ["S", "2a", 0.1303, 0, 0.8142], ["S", "2a", 0.8782, 0, 0.2145]], "relaxed_in": "r²SCAN", "starting_structure": "a calculated one from the Open Quantum Materials Database"}, "ground_state": {"method": "r²SCAN", "program": "dft", "energy_above_hull_meV_per_atom": 0, "band_gap_eV": 0.41, "magnetic_order": "antiferromagnetic"}, "notes_on_the_results": {"notes": ["With 2% less and more volume (steps of 0.02 in ln V), and the shape and atoms relaxed, in the same magnetic order, the pressure changes by +1.30 and −1.19 GPa, which is a bulk modulus of 62.2 GPa. Each 1% of volume changes a by 0.37%, b by 0.27% and c by 0.30%, and the angles too.", "The r²SCAN gap changes by −9 meV when squeezed and by +10 meV when stretched, so dE/d ln V is 0.48 eV and dE/dP is −7.8 meV per GPa.", "The least direct gap changes by −37 meV when squeezed and by +38 meV when stretched, so its dE/d ln V is 1.87 eV and its dE/dP is −30.2 meV per GPa.", "The integral of the spin density's size, which is 1.05 μB per atom, changes by −0.80% when squeezed and by +0.75% when stretched, so d ln m/d ln V is 0.39.", "A slope of under 1 eV in the volume is within the method's error, so even its sign is unsure.", "The remaining notes are on the crystal's structure and ground state.", "In its magnetic order, a distortion shifts atoms by up to 0.01 Å, which is averaged out in the structure that is given.", "Without a U, the gap in r²SCAN of a compound with moments on an open d shell can be several times too narrow."]}, "run_times": {"this_property": ["r²SCAN relaxation in a fixed cell, 9 runs (14 atoms, 180 k-points, spin-polarised): from 48 s (3 steps) to 86 s (5 steps) on 16 vCPUs (AMD EPYC), summing to 9.5 min.", "r²SCAN single point with band energies, 3 runs (14 atoms, 180 k-points, spin-polarised): from 24 s (bands at 72 k-points) to 37 s (bands at 39 k-points) on 16 vCPUs (AMD EPYC), summing to 93 s.", "Together these used 2.9 vCPU-hours."]}}